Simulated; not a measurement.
{"formula": "VMnAl", "space_group": "P4/nmm", "property": "plasma frequency and Fermi velocity", "method": {"name": "r²SCAN", "program": "The DFT code and BoltzTraP2 26.3.1", "known_error": "In our tests on 28 metals, its plasma frequencies missed the measured ones by 13% in the median and were mostly too high, most of all in the magnets Fe and FeSn, at 1.7 and 2.6 times the measured."}, "notes": ["BoltzTraP2 interpolated the bands from 234 irreducible k-points. The sums over the Fermi surface are at 300 K, without spin–orbit coupling. The plasma frequency is Drude's, unscreened. All electrons are taken to have one mean free path λ, which isn't calculated. Correlations that make electrons heavier are left out.", "These are the figures of the magnetic order that is given, and can change much with that order.", "The remaining notes are on the crystal's structure and ground state.", "r²SCAN can give a metal moments that are too large, or that the real one lacks, and can choose the wrong order.", "r²SCAN's large moments on V made several metals' volumes over 5% too large in our tests."], "caution": "The crystal's structure or ground state is in some doubt; see the notes after the results.", "structure": {"origin_choice": 2, "cell": {"a": 3.096, "c": 8.715}, "sites": [["V", "2c", 0.25, 0.25, 0.0892], ["Mn", "2c", 0.25, 0.25, 0.7589], ["Al", "2c", 0.25, 0.25, 0.4068]], "relaxed_in": "r²SCAN", "starting_structure": "a calculated one from the Open Quantum Materials Database"}, "values": {"plasma_frequency_eV": 3.64, "rms_fermi_velocity_1e5_m_per_s": 3.43, "resistivity_times_mean_free_path_1e-16_ohm_m2": 14.1, "lowest_plasma_frequency_eV": 2.37, "highest_plasma_frequency_eV": 4.14, "resistivity_times_mean_free_path_along_best_axis_1e-16_ohm_m2": 11.0, "resistivity_times_mean_free_path_along_worst_axis_1e-16_ohm_m2": 31.4}, "ground_state": {"method": "r²SCAN", "program": "dft", "energy_above_hull_meV_per_atom": 135, "magnetic_order": "antiferromagnetic"}, "notes_on_the_results": {"notes": ["The plasma frequency is 4.14 eV in the ab plane and 2.37 along c, with a root mean square of 3.64. On their own k-mesh, these sums have 0.60 states per eV and atom at the Fermi level.", "The resistivity times λ is 11.0 × 10⁻¹⁶ Ω m² in the ab plane and 31.4 along c, with a harmonic mean of 14.1.", "The remaining notes are on the crystal's structure and ground state.", "Another structure of this formula, one from OQMD in space group I4mm, lies 104 meV per atom below the crystal."]}, "run_times": {"this_property": ["r²SCAN single point with band energies (6 atoms, 968 k-points, bands at 98 k-points, spin-polarised): 36 s on 4 vCPUs (AMD EPYC).", "r²SCAN single point with band energies, 2 runs (6 atoms, 968 k-points, spin-polarised): 14 s (bands at 234 k-points) and 20 s (bands at 320 k-points) on 16 vCPUs.", "BoltzTraP2, band interpolation and Boltzmann transport, 2 runs (6 atoms, 14 bands): 7 s (98 irreducible k-points) and 8 s (234 irreducible k-points) on 4 vCPUs (AMD EPYC).", "Together these used 12 vCPU-minutes."]}}